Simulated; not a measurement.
{"title": "On bare bixbyite Y₂O₃(111), one Y atom takes 3 SCH₃", "sort": "removal by an acid", "process": "A model of a step in thermal atomic layer etching. Materials and reagents are varied systematically, so this pair needn't be a known or workable etch.", "surface": "bare bixbyite Y₂O₃(111). The reacting atom is one of the top Y atoms, chosen for its low coordination. It starts with 5 O as neighbours.", "notation": "Each energy is that of its equation's right side less the left, so it's negative where energy is released. What isn't in square brackets is a gas.", "series": [{"series": "On oxides, a metal atom takes 3 SCH₃", "what_changes": "the surface", "here": "bare bixbyite Y₂O₃(111)"}, {"series": "On the (111) face of a bixbyite oxide, a metal atom takes 3 SCH₃", "what_changes": "the compound", "here": "Y₂O₃"}, {"series": "On bare bixbyite Y₂O₃(111), one Y atom takes 3 of an anionic ligand", "what_changes": "the ligand", "here": "SCH₃"}, {"series": "On bare bixbyite Y₂O₃(111), one Y atom takes one SCH₃ after another", "what_changes": "their number", "here": 3}, {"series": "On oxides, a metal atom takes as many SCH₃ as its valence", "what_changes": "the surface", "here": "bare bixbyite Y₂O₃(111)"}], "method": {"slab": "The slab was cut from the bulk crystal, with 3 trilayers, of which the lowest is held. Its back is bare and relaxed. For this record DFT relaxed all but the 40 held atoms of the slab's 120 (Y₄₈O₇₂), in a periodic cell of 14.97 by 14.97 Å at 120° (1.94 nm²) that is 27.5 Å high.", "dft": "Plane-wave PAW DFT in our DFT code, with a cutoff of 570 eV (around which the plane waves fade out), the Γ point alone, Gaussian smearing of 0.02 eV and a dipole correction. Each gas is one molecule in a box, at the same cutoff. Structures were converged on r²SCAN+rVV10's own forces, to 0.03 eV/Å unless a doubt says otherwise, by our optimiser, in which a learned potential only chooses the next point. Each energy is then a single point with a search for lower electronic states, magnetic ones included. The values in HSE06-D3(BJ), rev-vdW-DF2, RPBE and ωB97M-V are such single points on r²SCAN+rVV10's structures, and not those methods' own minima or saddles. RPBE has no dispersion term, so can put a state that dispersion binds, as it does a large adsorbed molecule, far too high.", "search": "Each changed surface was searched with the potential PET-MAD-S 1.6, learned from r²SCAN without spin, with D3(BJ) added, in 480 to 576 relaxations from random starts, short hot dynamics, ligands placed anew, hops of anions and hops of protons. Only forms in which every ligand is whole and bonded to the reacting atom, and no other metal atom has moved by over 1.6 Å, were counted. Those counts include a deeper search, from new starts and with more moves of anions, for the surface with 2 SCH₃ on its Y atom and 2 H on its O atoms, the surface with 3 SCH₃ on its Y atom and 3 H on its O atoms and the surface without its Y atom and with 3 H in its place. The vacancy was also searched without the limit on moves, which gained 0.1 eV at most. More starts were then made from these states' forms and their relatives' (with other ligands, or more or fewer, on this slab or a like one), and most were first relaxed and ranked with a second learned potential. Such a start led DFT to the given form of [the surface with 2 SCH₃ on its Y atom and 2 H on its O atoms] and [the surface with 3 SCH₃ on its Y atom and 3 H on its O atoms]. This record's counts and times leave out that ranking, and the starts that weren't kept. Molecules' shapes and spins were searched with the learned potential OrbMol-v2. DFT relaxed the lowest one or few of each, and its own lowest is given. A lower form may exist.", "crystal": "The bulk crystal is Y₂O₃ in the space group Ia-3, relaxed in r²SCAN+rVV10, with a 3×3×3 mesh of k-points."}, "known_errors": ["This sort missed our check against whether acetylacetone etches oxide powders continuously, a little or not at all, which tests only an order. Over 9 cases, the energy of an atom's whole removal from one flat face in r²SCAN+rVV10 put 7 of 20 like pairs (35%) in the measured order, where the mark was 75% and chance gives 50%. So these energies alone don't tell which oxides an acid etches. No other acid was tested. Split afterwards, 4 of 6 pairs of one valence were right, but only 3 of the other 14. The likely reason is that these energies lack the entropy of the gas that is used up, and so favour a metal that takes more ligands.", "A search with twice the effort and another seed led DFT to a form of one of the changed surfaces over 0.1 eV lower in 11 of 46 repeated cases (by up to 1.33 eV). Those repeats were made without any deeper search. On halides, slabs with 1.5 to 2.1 times the atoms changed 12 cases' energies by 0.076 eV on average (2.1% of their mean size), and by at most 0.22. VASP, on the same structures and where it found the same total moments, changed 26 cases' energies by 0.035 eV on average (1.3% of their mean size), and by at most 0.18. A finer k-mesh changed 24 cases' energies by 0.007 eV on average (0.2% of their mean size), and by at most 0.08.", "With two or more ligands on the atom, one search alone can miss a far lower form. ", "Molecules and crystals passed our check of the changes between like cases, against measured or tabulated enthalpies, which include the vibrations that these energies lack. r²SCAN+rVV10's mean errors, with their shares of the enthalpies' mean size, were 0.17 eV (5%) for 19 sublimations of halides, 0.10 eV (9%) for 13 gaseous dimers and adducts, 0.31 eV (33%) for 9 gas reactions that each exchange two to four F for Cl (half of it from InF₃ alone) and 0.33 eV (35%) for 4 reactions that form gaseous acetylacetonates. In the first two groups its values mostly lie above the enthalpies. On r²SCAN+rVV10's structures the four shares were 4, 8, 50 and 52% in HSE06-D3(BJ); 11, 10, 39 and 46% in rev-vdW-DF2; 43, 42, 41 and 53% in RPBE; 4, 5, 35 and 24% in ωB97M-V.", "Energies are electronic ones, extrapolated to no smearing, with no zero-point, thermal or entropy terms and no spin–orbit coupling. They hold for this slab and coverage, and the slab's size wasn't varied for this case.", "These are differences between minima. No barrier was calculated, nor any decomposition of the ligands, and each gas is the one written molecule, though some would condense or form larger ones."], "values": [{"quantity": "energy to take up the last ligand from its acid", "definition": "[the surface with 2 SCH₃ on its Y atom and 2 H on its O atoms] + CH₃SH → [the surface with 3 SCH₃ on its Y atom and 3 H on its O atoms]", "eV": {"r²SCAN+rVV10": -1.88, "HSE06-D3(BJ)": -2.04, "rev-vdW-DF2": -1.56, "RPBE": -0.58, "ωB97M-V": -1.94}, "agreement": "The 4 methods with dispersion agree on the sign, and span 0.48 eV, or 26% of r²SCAN+rVV10's value. RPBE, without dispersion, has the same sign as r²SCAN+rVV10."}, {"quantity": "energy for the atom to leave with its ligands", "definition": "[the surface with 3 SCH₃ on its Y atom and 3 H on its O atoms] → [the surface without its Y atom and with 3 H in its place] + Y(SCH₃)₃", "eV": {"r²SCAN+rVV10": 7.86, "HSE06-D3(BJ)": 8.22, "rev-vdW-DF2": 7.1, "RPBE": 4.47, "ωB97M-V": 8.21}, "agreement": "The 4 methods with dispersion agree on the sign, and span 1.12 eV, or 14% of r²SCAN+rVV10's value. RPBE, without dispersion, has the same sign as r²SCAN+rVV10."}, {"quantity": "energy of the whole removal from this site", "definition": "[the starting surface] + 3 CH₃SH → [the surface without its Y atom and with 3 H in its place] + Y(SCH₃)₃", "eV": {"r²SCAN+rVV10": 2.42, "HSE06-D3(BJ)": 2.37, "rev-vdW-DF2": 2.44, "RPBE": 2.01, "ωB97M-V": 2.67}, "agreement": "The 4 methods with dispersion agree on the sign, and span 0.30 eV, or 12% of r²SCAN+rVV10's value. RPBE, without dispersion, has the same sign as r²SCAN+rVV10."}, {"quantity": "energy of the whole removal from the bulk crystal", "definition": "[one Y atom's share of the bulk crystal] + 3 CH₃SH → Y(SCH₃)₃ + 1.5 H₂O", "eV": {"r²SCAN+rVV10": 3.83, "HSE06-D3(BJ)": 3.77, "rev-vdW-DF2": 3.69, "RPBE": 2.89, "ωB97M-V": 4.05}, "agreement": "The 4 methods with dispersion agree on the sign, and span 0.36 eV, or 9% of r²SCAN+rVV10's value. RPBE, without dispersion, has the same sign as r²SCAN+rVV10."}], "notes": ["In the search for the surface with 2 SCH₃ on its Y atom and 2 H on its O atoms, the learned potential met a form 1.15 eV below the given one, in which a ligand was no longer bonded to the reacting atom, and which DFT didn't calculate. That form was passed over, so the state may be metastable.", "With 2 SCH₃, 2 of the surface's own O have changed site. That state's energy includes this, on which the methods can differ much.", "In the search for the surface with 3 SCH₃ on its Y atom and 3 H on its O atoms, the learned potential met a form 0.81 eV below the given one, in which a ligand was no longer bonded to the reacting atom, and which DFT didn't calculate. That form was passed over, so the state may be metastable.", "With 3 SCH₃, 3 of the surface's own O have changed site. That state's energy includes this, on which the methods can differ much."], "states": {"about": "All of these are r²SCAN+rVV10's, unless a key names another method. An atom's number is its place in the cell, and a bonded neighbour is any atom within about 1.3 times the sum of the covalent radii. A slab's gap and edges are those of the whole thin slab at its k-points, surface states and underside included, so they aren't the material's own. Where a molecule has no bound empty level, its LUMO is a state of its box. The dipole is the whole cell's, and is positive where its positive end is on top. Numbers differ from state to state. Positions are those of the reacting atom, its ligands and their bonded neighbours, or of the atoms around a vacancy, with the vacuum along +z.", "each": [{"state": "the starting surface", "formula": "Y₄₈O₇₂", "bonded_neighbours_Å": {"Y106": "O115 2.18, O80 2.20, O111 2.24, O109 2.24, O88 2.40"}, "bonds_that_tie_it_to_the_surface_Å": {"Y106": [2.18, 2.2, 2.24, 2.24, 2.4]}, "bader_charges_e": {"Y106": 2.19}, "gap_eV": {"r²SCAN+rVV10": 3.51, "HSE06-D3(BJ)": 4.38}, "band_edges_from_the_vacuum_eV": {"r²SCAN+rVV10": {"highest_filled": -5.7, "lowest_empty": -2.19}, "HSE06-D3(BJ)": {"highest_filled": -6.37, "lowest_empty": -1.99}}, "dipole_e_Å": 0.0, "positions_Å": "O80 9.28 3.36 11.06; O88 9.46 0.75 12.39; Y106 9.36 3.00 13.22; O109 7.29 2.23 13.59; O111 9.39 5.20 13.59; O115 11.37 2.33 13.72"}, {"state": "the surface with 2 SCH₃ on its Y atom and 2 H on its O atoms", "formula": "Y₄₈C₂H₈S₂O₇₂", "other_starts_relaxed_by_dft_lie_higher_by_eV": [0.28, 0.28], "bonded_neighbours_Å": {"Y106": "O109 2.09, O80 2.14, O88 2.16, S128 2.77, S123 2.86", "H121": "O115 0.96", "H122": "O111 0.96"}, "bonds_that_tie_it_to_the_surface_Å": {"Y106": [2.09, 2.14, 2.16]}, "ligands'_bonds_to_metal_atoms_Å": ["SCH₃: S123–Y101 2.90, S123–Y104 2.75, S123–Y106 2.86", "SCH₃: S128–Y98 2.95, S128–Y103 2.80, S128–Y106 2.77"], "rise_from_its_starting_place_Å": -0.03, "bader_charges_e": {"Y106": 2.09, "S123": -0.8, "S128": -0.81, "sum over the ligands": -1.48}, "gap_eV": {"r²SCAN+rVV10": 3.54, "HSE06-D3(BJ)": 4.42}, "dipole_e_Å": 0.38}, {"state": "the surface with 3 SCH₃ on its Y atom and 3 H on its O atoms", "formula": "Y₄₈C₃H₁₂S₃O₇₂", "other_starts_relaxed_by_dft_lie_higher_by_eV": [0.59, 0.64, 0.76, 1.36, 1.36], "bonded_neighbours_Å": {"Y106": "O109 2.10, O80 2.16, O88 2.24, S134 2.80, S124 2.80, S129 2.96", "H121": "O115 0.96", "H122": "O111 0.96", "H123": "O120 0.96"}, "bonds_that_tie_it_to_the_surface_Å": {"Y106": [2.1, 2.16, 2.24]}, "ligands'_bonds_to_metal_atoms_Å": ["SCH₃: S124–Y99 2.93, S124–Y106 2.80, S124–Y107 2.85", "SCH₃: S129–Y101 2.80, S129–Y104 2.82, S129–Y106 2.96", "SCH₃: S134–Y98 2.93, S134–Y103 2.80, S134–Y106 2.80"], "rise_from_its_starting_place_Å": -0.01, "bader_charges_e": {"Y106": 2.12, "S124": -0.77, "S129": -0.8, "S134": -0.8, "sum over the ligands": -2.24}, "gap_eV": {"r²SCAN+rVV10": 3.55, "HSE06-D3(BJ)": 4.43}, "band_edges_from_the_vacuum_eV": {"r²SCAN+rVV10": {"highest_filled": -5.14, "lowest_empty": -1.59}, "HSE06-D3(BJ)": {"highest_filled": -5.81, "lowest_empty": -1.38}}, "dipole_e_Å": 0.63, "positions_Å": "O80 9.48 3.37 11.08; O88 9.47 0.99 12.52; Y98 13.43 3.15 12.92; Y99 7.59 -0.28 13.14; Y101 11.39 6.72 13.13; Y103 11.40 -0.08 13.34; Y104 7.43 6.50 13.24; Y106 9.20 3.10 13.21; Y107 5.33 3.56 13.20; O109 7.48 4.19 12.68; O111 11.22 8.87 14.32; O115 9.49 -1.26 14.35; O120 1.79 -1.04 14.23; H121 9.50 -1.34 15.31; H122 11.28 8.80 15.28; H123 1.86 -0.86 15.18; S124 7.15 2.09 14.82; C125 6.80 0.87 16.14; H126 6.06 0.15 15.78; H127 6.40 1.40 17.00; H128 7.72 0.37 16.44; S129 9.54 5.54 14.85; C130 9.43 4.86 16.54; H131 10.38 5.00 17.04; H132 8.65 5.38 17.07; H133 9.19 3.80 16.49; S134 11.35 2.31 14.80; C135 12.37 3.12 16.08; H136 13.37 2.69 16.05; H137 12.41 4.19 15.86; H138 11.91 2.95 17.05"}, {"state": "CH₃SH", "formula": "CH₄S", "bonded_neighbours_Å": {"H1": "S2 1.34"}, "bader_charges_e": {"H1": -0.06, "S2": 0.02}}, {"state": "the surface without its Y atom and with 3 H in its place", "formula": "Y₄₇H₃O₇₂", "other_starts_relaxed_by_dft_lie_higher_by_eV": [0.07, 0.17], "bonded_neighbours_Å": {"H120": "O108 0.97", "H121": "O110 0.96", "H122": "O114 0.96", "O80": "Y60 2.18, Y53 2.19, Y68 2.25", "O108": "H120 0.97, Y106 2.28, Y99 2.29", "O88": "Y99 2.20, Y68 2.22, Y103 2.22", "O114": "H122 0.96, Y103 2.25, Y98 2.29", "O110": "H121 0.96, Y104 2.28, Y101 2.30"}, "gap_eV": {"r²SCAN+rVV10": 3.47, "HSE06-D3(BJ)": 4.33}, "dipole_e_Å": 0.17, "positions_Å": "O80 9.27 3.40 10.96; O88 9.50 0.53 12.39; O108 7.21 2.18 13.59; O110 9.44 5.61 14.13; O114 11.70 2.14 14.16; H120 8.04 2.54 13.25; H121 9.41 4.77 14.59; H122 11.26 2.61 14.87"}, {"state": "Y(SCH₃)₃", "formula": "YC₃H₉S₃", "other_starts_relaxed_by_dft_lie_higher_by_eV": [0.06], "bonded_neighbours_Å": {"Y1": "S7 2.54, S2 2.54, S12 2.54"}, "bader_charges_e": {"Y1": 1.96, "S2": -0.64, "S7": -0.64, "S12": -0.64}, "homo_lumo_gap_eV": {"r²SCAN+rVV10": 3.43, "HSE06-D3(BJ)": 4.01}, "positions_Å": "Y1 8.45 8.84 8.70; S2 6.41 8.73 10.20; C3 6.80 6.99 10.63; H4 7.72 6.62 10.14; H5 6.95 6.91 11.71; H6 5.98 6.35 10.33; S7 8.97 10.97 7.42; C8 7.51 11.79 8.16; H9 6.95 11.14 8.85; H10 7.82 12.66 8.72; H11 6.82 12.09 7.37; S12 9.94 6.80 8.42; C13 11.02 7.73 7.27; H14 12.03 7.76 7.67; H15 10.69 8.76 7.10; H16 11.03 7.23 6.30"}, {"state": "H₂O", "formula": "H₂O", "bonded_neighbours_Å": {"H1": "O2 0.96"}, "bader_charges_e": {"H1": 0.57, "O2": -1.14}}]}, "run_times": ["r²SCAN+rVV10 relaxation in our DFT code, with the learned potential PET-MAD choosing the steps, 21 runs (120 to 138 atoms): 62 to 420 s each on 16 vCPUs (AMD EPYC, AMD EPYC 9755, Intel Xeon).", "r²SCAN+rVV10 single point in our DFT code, with a search for lower electronic states, 21 runs (120 to 138 atoms): 119 to 425 s each on 16 vCPUs (AMD EPYC, AMD EPYC 9755, Intel Xeon, Intel Xeon 6975P-C).", "search for low forms with the learned potential PET-MAD and D3(BJ), 9 runs (122 to 138 atoms): 1,427 to 5,363 s each on 16 vCPUs (AMD EPYC, Intel Xeon).", "search for low forms with the learned potential PET-MAD and D3(BJ) (120 atoms): 2,345 s on 32 vCPUs (AMD EPYC).", "rev-vdW-DF2 single point in our DFT code, with a search for lower electronic states, 5 runs (120 to 138 atoms): 70 to 193 s each on 16 vCPUs (AMD EPYC, AMD EPYC 9755, Intel Xeon 6975P-C).", "RPBE single point in our DFT code, with a search for lower electronic states, 5 runs (120 to 138 atoms): 60 to 131 s each on 16 vCPUs (AMD EPYC, AMD EPYC 9755, Intel Xeon, Intel Xeon 6975P-C).", "HSE06-D3(BJ) single point in our DFT code, with a search for lower electronic states, 3 runs (120 to 122 atoms): 18 to 21 s each on one H200.", "ωB97M-V single point in our DFT code, with a search for lower electronic states, 2 runs (120 to 122 atoms): 44 to 51 s each on one H200.", "HSE06-D3(BJ) single point in our DFT code, with a search for lower electronic states, 2 runs (132 to 138 atoms): 22 to 24 s each on one H100.", "ωB97M-V single point in our DFT code, with a search for lower electronic states, 3 runs (122 to 138 atoms): 59 to 76 s each on one H100.", "search for a molecule's low forms with the learned potential OrbMol-v2, 3 runs (3 to 16 atoms): 8 to 64 s each on 8 vCPUs (AMD EPYC).", "r²SCAN+rVV10 relaxation of a molecule in our DFT code, with the learned potential OrbMol-v2 choosing the steps, 4 runs (3 to 16 atoms): 14 to 52 s each on 16 vCPUs (AMD EPYC, Intel Xeon).", "r²SCAN+rVV10 single point of a molecule in our DFT code, with a search for lower electronic states, 3 runs (3 to 16 atoms): 32 to 98 s each on 8 vCPUs (AMD EPYC, AMD EPYC 9755).", "rev-vdW-DF2 single point of a molecule in our DFT code, with a search for lower electronic states, 2 runs (3 to 6 atoms): 18 to 25 s each on 8 vCPUs (AMD EPYC).", "RPBE single point of a molecule in our DFT code, with a search for lower electronic states, 2 runs (3 to 6 atoms): 11 to 13 s each on 8 vCPUs (AMD EPYC).", "HSE06-D3(BJ) single point of a molecule in our DFT code, with a search for lower electronic states, 2 runs (3 to 6 atoms): 20 to 25 s each on 8 vCPUs (AMD EPYC).", "ωB97M-V single point of a molecule in our DFT code, with a search for lower electronic states, 2 runs (3 to 6 atoms): 66 to 85 s each on 8 vCPUs (AMD EPYC).", "r²SCAN+rVV10 single point of a molecule in our DFT code, with a search for lower electronic states (16 atoms): 92 s on 16 vCPUs (AMD EPYC 9755).", "rev-vdW-DF2 single point of a molecule in our DFT code, with a search for lower electronic states (16 atoms): 54 s on 16 vCPUs (Intel Xeon).", "RPBE single point of a molecule in our DFT code, with a search for lower electronic states (16 atoms): 24 s on 16 vCPUs (Intel Xeon).", "HSE06-D3(BJ) single point of a molecule in our DFT code, with a search for lower electronic states (16 atoms): 13 s on one H100.", "ωB97M-V single point of a molecule in our DFT code, with a search for lower electronic states (16 atoms): 22 s on one H100.", "r²SCAN+rVV10 single point of the bulk crystal in our DFT code, with a search for lower electronic states (40 atoms): 28 s on 16 vCPUs (AMD EPYC).", "rev-vdW-DF2 single point of the bulk crystal in our DFT code, with a search for lower electronic states (40 atoms): 12 s on 16 vCPUs (AMD EPYC).", "RPBE single point of the bulk crystal in our DFT code, with a search for lower electronic states (40 atoms): 16 s on 16 vCPUs (AMD EPYC).", "HSE06-D3(BJ) single point of the bulk crystal in our DFT code, with a search for lower electronic states (40 atoms): 26 s on one H200.", "ωB97M-V single point of the bulk crystal in our DFT code, with a search for lower electronic states (40 atoms): 66 s on one H200."]}